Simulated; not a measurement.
{"formula": "Y5Ru2", "space_group": "C2/c", "property": "dilute substitutional solute", "of": {"solute": "Ca"}, "method": {"name": "r²SCAN supercell, relaxed in a fixed cell and corrected for its strain", "program": "dft", "known_error": "In pure non-magnetic metals, plain r²SCAN missed 22 measured heats of solution by 0.13 eV on average and up to 0.5, 32 changes of volume by 0.6 Å³ and up to 3.8, with transition metals' the worst, and 18 bindings with a vacancy by 0.07 eV and up to 0.2, and all three heats at saturation were 0.3 to 0.7 eV too high; no compound was checked."}, "notes": ["One atom of Ca took the place of one of Y or Ru in a supercell of 56 atoms that repeats every 9.7 Å, and the atoms were relaxed in the fixed cell. Each of four unlike sites was calculated.", "An element's sites are numbered in the order in which the structure lists them."], "structure": {"cell": {"a": 15.847, "b": 6.387, "c": 7.271, "beta": 97.19}, "sites": [["Y", "4e", 0, 0.0766, 0.25], ["Y", "8f", 0.0935, 0.3905, 0.9114], ["Y", "8f", 0.2156, 0.0759, 0.3154], ["Ru", "8f", 0.1113, 0.2164, 0.5767]], "relaxed_in": "r²SCAN", "starting_structure": "a calculated one from the Materials Project"}, "values": {"replaces": "Y", "site": ["Y", "8f", 0.0935, 0.3905, 0.9114], "heat_of_solution_from_its_element_eV": 0.3, "chemical_potential_of_the_replaced_atom_for_that_heat_from_its_element_eV": -0.26, "heat_of_solution_at_saturation_eV": 0.3, "change_of_volume_Å3_per_solute_atom": 1.8}, "ground_state": {"method": "r²SCAN", "program": "dft", "energy_above_hull_meV_per_atom": 0, "magnetic_order": "none"}, "notes_on_the_results": {"notes": ["Its heat of solution on Y2 is 0.30 eV, counted from fcc Ca (space group Fm-3m). That is for the growth of the host that favours the solute most, with a chemical potential, counted from the element at 0 K, of −0.26 eV for Y, in equilibrium with solid Y₇Ru₃ (structure by analogy). The heat would be 0.30 eV on Y3, 0.42 eV on Y1 and 2.43 eV on Ru, in the growth that favours each. So those differences needn't be site preferences. The Ca prefers the site of Y2 to that of Ru by 2.58 eV where the host is grown poorest in Y, and the site of Y2 to that of Ru by 1.95 eV where it is poorest in Ru. None of the compounds of Ca that were calculated would form first in that growth, so the heat at saturation is the same. The higher the heat at saturation, the less dissolves.", "With the Ca on Y2, relaxing moves the nearest atoms: 2 Ru by 0.10 Å outwards on average. The Ca ends 0.05 Å off the site, and as nearest neighbours has 2 Ru at 2.86 Å. By the cell's stress and the host's bulk modulus, each atom of Ca would swell the crystal by 1.8 Å³, or 7% of a mean atom's volume. This state has no moments, and no run started with one on the solute.", "On Y3 the Ca would change the volume by +2.3 Å³, and has 3 Ru at 2.94 to 3.19 Å and 1 Y at 3.39 Å. On Y1 it would change the volume by +3.3 Å³, and has 4 Ru at 3.01 to 3.06 Å and 4 Y at 3.38 to 3.51 Å. On Ru it would change the volume by +24.5 Å³, and has 8 Y at 3.06 to 3.64 Å.", "No site between the atoms was calculated. Each cell was relaxed again after the Ca had been pushed 0.3 Å off its place, so that no symmetry could hold it. That gained no more than 0.02 eV. A lower form may still have been missed. Zero-point motion and the entropy of vibrations are left out."]}, "run_times": {"this_property": ["Choice of a supercell: 3 s on 16 vCPUs (AMD EPYC).", "r²SCAN single point, 11 runs: from 60 s (14 atoms, 432 k-points) to 7.2 min (56 atoms, 16 k-points, spin-polarised) on 16 vCPUs, summing to 38 min.", "r²SCAN relaxation in a fixed cell, 12 runs (56 atoms, 16 k-points): from 62 s (4 steps) to 2.7 min (5 steps) on 16 vCPUs (Intel Xeon), summing to 23 min.", "Together these used 16 vCPU-hours.", "Its runs, timed or not, include those on the perfect crystal, but not any shared ones behind its elements' energies and its competing phases."]}}